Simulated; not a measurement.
{"formula": "NaLiPdSe2", "space_group": "Cmc2_1", "property": "spin–orbit splittings at the band edges", "method": {"name": "r²SCAN with spin–orbit coupling", "program": "dft", "known_error": "In our tests on 11 semiconductors with no atom heavier than tellurium, r²SCAN's split-off energies were typically 5% under the measured ones (in Carrier and Wei, arXiv:cond-mat/0403409), while its gaps are usually too narrow, and its spin splittings have had only one test against measurement (Sakano et al., arXiv:1205.3005)."}, "notes": ["The bands, and so the gap, were made self-consistent with spin–orbit coupling, with no atom moved.", "Coordinates of k are in the reciprocal axes of the conventional cell."], "caution": "Some of these results are doubtful; see the notes after them.", "structure": {"cell": {"a": 3.705, "b": 10.643, "c": 10.321}, "sites": [["Na", "4a", 0, 0.1745, 0], ["Li", "4a", 0, 0.433, 0.2254], ["Pd", "4a", 0, 0.1418, 0.3357], ["Se", "4a", 0, 0.2545, 0.7151], ["Se", "4a", 0, 0.4584, 0.9576]], "relaxed_in": "r²SCAN", "starting_structure": "a calculated one, made by putting other elements into a structure from the Materials Project or the Crystallography Open Database and relaxing it with the learned potential PET-OMat"}, "values": {"r²SCAN_gap_without_the_coupling_eV": 0.88, "r²SCAN_gap_with_the_coupling_eV": 0.87, "valence_top_at": "near k = (0.02, 1, 0)", "conduction_bottom_at": "near k = (0.24, 0.42, 0)", "valence_spin_splitting_meV": 6, "valence_spin_splitting_coefficient_α_eV_Å": 0.1, "conduction_spin_splitting_meV": 8}, "ground_state": {"method": "r²SCAN", "program": "dft", "energy_above_hull_meV_per_atom": 29, "magnetic_order": "none"}, "notes_on_the_results": {"notes": ["r²SCAN's gap with the coupling, 0.87 eV, is well under HSE06's with spin–orbit coupling, 1.48, which can make the spin splittings many times too large.", "Without the coupling, neither edge is a threefold level that lies clear of the other bands, so no split-off energy is given.", "Spins at the valence edge: the band's two branches lie 5.9 meV apart. The edge lies 0.028 Å⁻¹ from the zone-boundary point k = (0, 1, 0), where time reversal makes them meet, and under 1 meV higher than the band there. Near that point they part by 2αk, with a linear coefficient α of 0.10 eV Å along [1 0 0], under 0.05 along [0 1 0], and next to nothing at right angles to both. The spins turn the opposite way to k as k goes round the point, in Dresselhaus's pattern. Their component along any one axis makes up at most 84% of their squared length, with each direction of k weighted by its splitting squared. Rashba's pattern makes up 14% of the spins' squared length, with the same weights.", "Spins at the conduction edge: the band's two branches lie 7.7 meV apart. The edge is a valley away from the k-points at which time reversal makes them meet, so it has no linear coefficient.", "The remaining notes are on the crystal's structure and ground state.", "At its size, the gap in r²SCAN is typically 20 to 40% too narrow, by our tests, and can be under half the real one."]}, "run_times": {"this_property": ["r²SCAN+SOC single point with band energies (10 atoms, 80 k-points, with a search for the band edges over many further k-points): 39 s on 16 vCPUs (Intel Xeon)."]}}